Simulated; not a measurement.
{"step": "Si–O + H₂O → Si–OH + H–O, on a path that also includes another move of the atoms", "site": "one of the stack's own Si–O bonds", "place": "1.5 Å into the amorphous SiO₂ from interface 1, amorphous Hf₀.₅Zr₀.₅O₂ under amorphous SiO₂", "stack": "amorphous Hf₀.₅Zr₀.₅O₂ on amorphous SiO₂", "model": "The clean cell has 225 atoms and is 11.0 × 11.0 Å in the plane. It repeats 12 Å of amorphous Hf₀.₅Zr₀.₅O₂ and 12 Å of amorphous SiO₂, with no vacuum. The periodic stack has 12 Å of amorphous Hf₀.₅Zr₀.₅O₂ and 12 Å of amorphous SiO₂, with two abrupt interfaces and no hydrogen. Both glasses were melted and quenched together, with walls to keep their cations from mixing, on the learned potential NEP89, and then annealed on the learned potential PET-MAD, while a restraint kept the layers from polarising along the normal. This one was chosen from 12 that r²SCAN relaxed, by their energies, gaps, built-in fields and odd coordinations. It was made with Hf, of which Zr then replaced half. r²SCAN aged it by keeping whichever of 483 local disturbances lowered it, and relaxed its atoms and its period at a fixed area. It is one model of many possible local structures.", "method": "Plane-wave PAW DFT in our DFT code, with waves that fade out about a cutoff of 510 eV and end at 561, the one k-point (¼, ¼, ¼) and 0.01 eV of Gaussian smearing. A model of springs sketched routes for this step, with its possible partners and the sides from which they meet. PET-MAD and another learned potential followed those, and proposed 2 routes. The meta-GGA r²SCAN took a single point at each one's top, and relaxed the ends of each, with all atoms free in a fixed lattice. It ran a climbing-image nudged elastic band of five inner images on 2 of them, and the one with about the lowest top is given, with a preference for the named bonds and for low ends. The screened hybrid HSE06 then relaxed that route's ends and band again. The values in the double range-separated hybrid HISS are single points on HSE06's structures. The values in r²SCAN+rVV10 and the GGA RPBE are single points on r²SCAN's structures. The periodic images of each stage's fitted dipole are removed by this study's own model of layered dielectrics. Every functional's start, top and end were solved with a search for lower electronic states. This is one step at one site of one model, and another mechanism can be lower. The energies have no vibrations, tunnelling or temperature.", "known_errors": "Against 10 measured activation energies of H₂'s reaction with dangling bonds and of the H's loss, with zero-point terms, HSE06 was 0.35 eV off on average (16% of their size). That missed our marks, but beat predicting no change between like cases. The others' mean misses were: HISS 0.36 eV (17%), r²SCAN 0.39 eV (18%). At the Si and Ge of a channel, its barriers counted from H₂ in the gas were on average 0.33 eV too low (21%), and its energies to free an H atom 0.48 eV too high (18%). Some of the measured barriers count from H₂ dissolved in the oxide, which could move that first error by 0.1 eV (6%) either way. Those are all in Si, SiGe, SiC or SiO₂, and no other material's, passivant's or step's energy was checked. In 162 cases drawn at random, a wider search from another seed found a top over 0.1 eV lower in r²SCAN for 11, by up to 1.05 eV (65% of its barrier). In 124 cases, VASP's r²SCAN barrier on the same structures differed by 0.01 eV on average (0.9%).", "notes": ["In HSE06 and r²SCAN the program warned that an end may lie above its minimum, which would make the barrier from it too low.", "In HSE06 and r²SCAN an atom over 5 Å away moves by over 0.4 Å between the ends, so the energies may include a change in the stack itself.", "In HSE06 the path passes a well of at least 0.41 eV, so it is more than one step, and only one of its tops was climbed.", "The two paths differ in whether Zr39–O105 and Hf28–O89 change, so some of the functionals' spread may come from that."], "conventions": "The reaction energy is the end's less the start's. Each is this route's own local minimum, with the reactants or the products side by side, and their lowest form can lie well under it. Atoms keep their numbers in the clean stack, but for added ones and the site's own H, which follow those, and z runs across the layers. Each near atom is given in one periodic image, so a bond may cross the cell's edge. An IAO charge is an atom's charge in our DFT code's intrinsic atomic orbitals.", "bonds_in_HSE06": {"broken": ["Hf10–O72", "Hf10–O226", "Hf14–O50", "Hf36–O179", "Si136–O207", "O226–H228"], "formed": ["Hf10–O220", "Hf36–O162", "Hf36–O226", "Si136–O226", "O207–H228"]}, "reaction_energy_eV": {"HSE06": -0.14, "HISS": -0.17, "r²SCAN": -0.08, "r²SCAN+rVV10": -0.05, "RPBE": 0.26}, "paths": {"HSE06": {"distance_along_it_angstrom": [0.0, 1.85, 6.37, 9.99, 13.52, 17.16, 21.32], "uncorrected_energy_eV": [0.0, 0.2, 1.61, 1.2, 2.05, 0.83, -0.15], "lengths_angstrom": {"Hf10–O72": [2.3, 2.29, 3.63, 3.65, 3.65, 3.67, 3.66], "Hf10–O220": [3.27, 3.21, 2.88, 2.81, 2.82, 2.93, 2.78], "Hf10–O226": [2.26, 2.25, 3.03, 4.01, 3.32, 3.59, 3.6], "Hf14–O50": [2.8, 2.8, 3.08, 3.04, 3.02, 3.13, 3.13], "Hf36–O162": [3.15, 3.08, 2.22, 2.23, 2.25, 2.37, 2.41], "Hf36–O179": [2.14, 2.17, 3.49, 3.51, 3.43, 3.64, 3.46], "Hf36–O226": [3.99, 3.83, 3.72, 3.45, 3.0, 2.26, 2.24], "Si136–O207": [1.65, 1.65, 1.62, 1.66, 1.65, 3.04, 3.0], "Si136–O226": [4.49, 4.21, 3.28, 2.92, 2.67, 2.21, 1.66], "O207–H228": [4.48, 3.52, 2.78, 1.56, 2.93, 2.3, 0.96], "O226–H228": [0.96, 0.97, 0.98, 0.99, 0.96, 0.98, 2.97]}}, "r²SCAN": {"distance_along_it_angstrom": [0.0, 2.05, 5.14, 9.15, 12.35, 16.22, 20.36], "uncorrected_energy_eV": [0.0, 0.39, 0.67, 1.19, 2.07, 0.87, -0.09], "lengths_angstrom": {"Hf10–O72": [2.31, 3.38, 3.61, 3.67, 3.66, 3.67, 3.68], "Hf10–O220": [3.21, 2.94, 2.73, 2.73, 2.68, 2.92, 2.69], "Hf10–O226": [2.26, 2.28, 2.16, 3.98, 3.4, 3.64, 3.62], "Hf14–O50": [2.79, 2.88, 2.84, 3.01, 2.96, 3.11, 3.12], "Hf28–O89": [2.91, 2.86, 2.8, 2.87, 2.95, 2.41, 2.47], "Hf36–O162": [3.13, 2.33, 2.21, 2.23, 2.24, 2.38, 2.42], "Hf36–O179": [2.14, 3.14, 3.48, 3.52, 3.44, 3.66, 3.46], "Hf36–O226": [3.97, 4.43, 3.89, 3.47, 3.01, 2.23, 2.24], "Zr39–O105": [2.63, 2.67, 2.75, 2.7, 2.64, 3.07, 2.99], "Si136–O207": [1.65, 1.65, 1.65, 1.66, 1.68, 3.08, 3.0], "Si136–O226": [4.45, 4.53, 3.8, 2.92, 2.57, 2.3, 1.67], "O207–H228": [4.48, 4.42, 3.14, 1.55, 2.86, 2.04, 0.96], "O226–H228": [0.97, 0.98, 0.98, 1.0, 0.96, 0.99, 2.99]}}}, "hydrogen's_vibrations_in_r²SCAN": {"moving_atoms_with_all_others_held": ["H228"], "harmonic_modes_per_cm": {"start": [532, 1184, 3563], "top": [581, 1228, 3559], "end": [386, 765, 3701]}, "note": "The top's unstable mode needs atoms that are held here, so it isn't among these, and the top's zero-point term keeps a mode too many.", "zero_point_energy_to_add_eV": {"barrier": {"H": 0.006, "D": 0.004}, "reverse_barrier": {"H": 0.032, "D": 0.023}, "reaction_energy": {"H": -0.027, "D": -0.019}}}, "electrons_in_HSE06": {"gap of amorphous Hf₀.₅Zr₀.₅O₂, eV": 5.31, "start": {"iao_charges": {"O226": -0.68, "H227": 0.41, "H228": 0.4, "Si136": 1.79, "O207": -0.9}}, "top": {"iao_charges": {"O226": -0.72, "H227": 0.39, "H228": 0.36, "Si136": 1.8, "O207": -0.91}, "localised orbitals over the valence edge of amorphous Hf₀.₅Zr₀.₅O₂": [{"eV": -0.24, "spin": "both", "filling": 1.0, "largest_shares": {"O226": 0.23, "O71": 0.12, "O207": 0.12, "O61": 0.07}}, {"eV": -0.08, "spin": "both", "filling": 1.0, "largest_shares": {"O44": 0.4, "O207": 0.3}}]}, "end": {"iao_charges": {"O226": -0.77, "H227": 0.41, "H228": 0.41, "Si136": 1.82, "O207": -0.76}}}, "ends_in_HSE06": {"start": [{"atom": "O226", "bonds_angstrom": {"H228": 0.964, "H227": 0.971, "Hf10": 2.259}, "bond_angles_degrees": [109.3, 111.5, 132.1]}, {"atom": "H227", "bonds_angstrom": {"O226": 0.971}}, {"atom": "H228", "bonds_angstrom": {"O226": 0.964}}, {"atom": "Si136", "bonds_angstrom": {"O48": 1.606, "O173": 1.616, "O207": 1.65, "O88": 1.663}, "bond_angles_degrees": [103.5, 104.9, 105.8, 106.5, 111.9, 124.3]}, {"atom": "O207", "bonds_angstrom": {"Si136": 1.65, "Hf36": 2.206, "Hf40": 2.372}, "bond_angles_degrees": [107.0, 109.2, 143.8]}], "end": [{"atom": "O226", "bonds_angstrom": {"H227": 0.981, "Si136": 1.664, "Hf36": 2.238}, "bond_angles_degrees": [103.2, 112.3, 123.5]}, {"atom": "H227", "bonds_angstrom": {"O226": 0.981}}, {"atom": "H228", "bonds_angstrom": {"O207": 0.958}}, {"atom": "Si136", "bonds_angstrom": {"O173": 1.592, "O88": 1.599, "O48": 1.604, "O226": 1.664}, "bond_angles_degrees": [98.9, 103.5, 103.8, 103.8, 120.2, 128.5]}, {"atom": "O207", "bonds_angstrom": {"H228": 0.958, "Hf40": 2.072, "Hf36": 2.138}, "bond_angles_degrees": [111.6, 116.9, 126.9]}]}, "near_atoms_in_HSE06_angstrom": {"start": {"H228": [-1.92, 0.32, 0.57], "O226": [-2.27, -0.57, 0.72], "H227": [-3.05, -0.51, 1.29], "O177": [0.12, -1.07, -1.05], "O71": [-0.39, 1.81, 0.32], "Hf10": [-1.74, -1.97, -0.97], "Si131": [-0.95, 2.37, 1.7], "Hf36": [1.33, -2.21, 0.21], "O179": [-0.68, -2.81, 0.68], "O207": [2.44, -0.54, 1.13], "O91": [-2.53, -0.23, -1.83], "O61": [-1.63, 1.24, 2.65], "O88": [0.18, -0.63, 2.5], "Si136": [1.79, -0.2, 2.61], "O220": [-0.56, -0.41, -3.6], "O114": [2.83, -1.29, -1.47], "Si122": [-0.99, -0.01, 3.46], "Si148": [1.7, 2.9, 2.33], "O48": [1.98, 1.38, 2.78], "O44": [2.01, -3.02, 1.9], "Hf40": [4.1, 0.13, -0.43], "O90": [-2.22, -0.96, 3.98], "O162": [4.38, -2.88, 0.65], "O173": [2.27, -0.88, 3.99], "O72": [-3.17, -3.03, 0.49], "Hf14": [3.24, 2.57, -3.0], "O49": [-4.3, -0.16, 2.76], "O46": [4.99, 0.97, 1.17], "O222": [-5.39, -1.19, -0.94], "O50": [5.28, 0.99, -1.93], "Si125": [-5.16, 1.23, 2.51], "O197": [4.32, -2.59, 3.17], "Si144": [2.41, -1.8, 5.31]}, "top, those over 0.1 Å from the start": {"H228": [0.0, 0.0, 0.0], "O226": [-0.04, 0.02, 0.96], "H227": [-0.6, -0.73, 1.21], "O177": [0.46, -1.19, -1.12], "O71": [-0.7, 2.05, -0.17], "Hf10": [-1.42, -2.0, -1.29], "Si131": [-1.1, 2.15, 1.4], "Hf36": [1.92, -2.11, 0.12], "O179": [-1.47, -2.41, 0.61], "O207": [2.47, -0.57, 1.46], "O91": [-2.42, -0.22, -1.69], "O61": [-1.8, 1.03, 2.36], "O88": [0.16, -0.64, 3.22], "Si136": [1.76, -0.27, 2.92], "O220": [-0.52, -0.47, -3.48], "O114": [3.05, -1.17, -1.47], "Si122": [-1.19, 0.16, 3.61], "Si148": [1.61, 2.65, 2.29], "O48": [1.95, 1.33, 3.12], "O44": [1.86, -3.08, 1.89], "Hf40": [4.29, 0.33, -0.44], "O90": [-2.31, -0.88, 4.16], "O162": [3.99, -2.85, 0.57], "O173": [2.41, -0.96, 4.22], "O72": [-3.92, -3.2, 1.07], "Hf14": [3.28, 2.67, -3.08], "O49": [-4.42, -0.21, 2.89], "O46": [5.03, 1.06, 1.27], "O222": [-5.35, -1.15, -0.82], "O50": [5.49, 1.0, -1.88], "Si125": [-5.14, 1.22, 2.64], "O197": [4.29, -2.68, 3.16], "Si144": [2.54, -1.99, 5.45]}, "end, those over 0.1 Å from the start": {"H228": [3.66, -0.59, 1.81], "O226": [0.73, -0.85, 1.48], "H227": [-0.14, -1.3, 1.44], "O177": [0.53, -1.11, -1.09], "O71": [-0.43, 1.79, 0.01], "Hf10": [-1.32, -1.94, -1.28], "Si131": [-0.98, 2.17, 1.45], "Hf36": [1.99, -2.04, 0.06], "O179": [-1.41, -2.36, 0.64], "O207": [3.3, -0.59, 0.92], "O91": [-2.38, -0.19, -1.73], "O61": [-1.66, 0.97, 2.31], "O88": [-0.23, -0.69, 3.76], "Si136": [1.18, -0.49, 3.04], "O220": [-0.48, -0.48, -3.49], "O114": [3.11, -1.18, -1.63], "Si122": [-1.47, 0.32, 3.79], "Si148": [1.7, 2.47, 2.3], "O48": [1.82, 0.98, 2.92], "O44": [1.93, -2.96, 1.85], "Hf40": [4.41, 0.39, -0.53], "O90": [-2.67, -0.59, 4.31], "O162": [4.06, -3.16, 0.56], "O173": [2.2, -1.27, 3.98], "O72": [-3.86, -3.19, 1.03], "Hf14": [3.34, 2.7, -3.12], "O49": [-4.68, -0.15, 2.84], "O46": [5.16, 1.3, 1.1], "O222": [-5.3, -1.17, -0.87], "O50": [5.69, 0.96, -2.01], "Si125": [-5.14, 1.39, 2.55], "O197": [4.27, -3.2, 3.17], "Si144": [2.4, -2.08, 5.36]}}, "other_routes_in_r²SCAN": ["Its top lies 0.21 eV over the given one's, and in it O44–Si136 also forms."], "run_times": ["r²SCAN relaxation in our DFT code (225 atoms): 88 s on 16 vCPUs (AMD EPYC).", "r²SCAN single point with a search for lower states in our DFT code, 4 runs (225 to 228 atoms): 170 to 304 s each on 16 vCPUs (AMD EPYC, Intel Xeon, Intel Xeon 6975P-C).", "sketches of the reaction's routes from a model of springs: 4 s on 2 vCPUs (AMD EPYC).", "searches for saddles and their ends with a learned potential, and not DFT (228 atoms): 21 s on one shared H100.", "r²SCAN single point in our DFT code, 2 runs (228 atoms): 86 to 132 s each on 16 vCPUs (AMD EPYC, Intel Xeon Platinum 8488C).", "r²SCAN relaxation of a reaction's end in our DFT code, 4 runs (228 atoms): 216 to 431 s each on 16 vCPUs (Intel Xeon, Intel Xeon 6975P-C).", "search of the reaction's routes with the learned potential PET-MAD (228 atoms): 1,046 s on 16 vCPUs (AMD EPYC).", "r²SCAN elastic band in our DFT code, 2 runs (228 atoms): 1,030 to 2,685 s each on 16 vCPUs (AMD EPYC).", "HSE06 relaxation in our DFT code (225 atoms): 561 s on 16 vCPUs (AMD EPYC).", "HSE06 single point with a search for lower states in our DFT code (225 atoms): 45 s on one H200.", "HSE06 relaxation of a reaction's end in our DFT code, 2 runs (228 atoms): 809 to 2,681 s each on 16 vCPUs (Intel Xeon, Intel Xeon 6975P-C).", "HSE06 elastic band in our DFT code (228 atoms): 243 s on one H100.", "HSE06 single point with a search for lower states in our DFT code, 3 runs (228 atoms): 44 to 45 s each on one H100.", "HISS single point with a search for lower states in our DFT code, 3 runs (228 atoms): 61 to 62 s each on one H100.", "HISS single point with a search for lower states in our DFT code (225 atoms): 69 s on one H200.", "RPBE single point with a search for lower states in our DFT code, 4 runs (225 to 228 atoms): 104 to 173 s each on 16 vCPUs (AMD EPYC, AMD EPYC 9755, Intel Xeon).", "r²SCAN+rVV10 single point with a search for lower states in our DFT code, 4 runs (225 to 228 atoms): 106 to 277 s each on 16 vCPUs (AMD EPYC, Intel Xeon).", "r²SCAN displacements of hydrogen in our DFT code, 3 runs (228 atoms): 190 to 289 s each on 16 vCPUs (AMD EPYC)."]}